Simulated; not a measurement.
{"formula": "Ni2IrCu", "space_group": "Pmm2", "property": "relaxed structure and formation energy", "method": {"name": "r²SCAN", "program": "our DFT code", "known_error": "On magnetic metals in our tests, it missed measured formation enthalpies by 0.08 eV per atom and volumes by 2% on average. Its competing phases and elements may have used any of our builds. Put on one zero, their energies agreed within 0.13 meV per atom in nine of ten, but about one magnetic run in fifty ended in another state."}, "notes": ["A learned potential took the relaxation's first steps, and DFT finished it. No distortion of lower symmetry was looked for, except any that an order of spins or orbitals brings, so the crystal may be unstable against one.", "The values with spin–orbit coupling rest on a further run, with no atom moved and the spins started along c. All the others leave it out. In our tests on six compounds, our DFT code and VASP differed by 0.01 eV per atom on average in the coupling's effect on the formation energy.", "The hull is built from a list of measured and predicted phases of these elements, in the same method. Most of those were relaxed by a learned potential and then loosely by DFT, which in a few left the potential's cell as it was.", "In our tests the cohesive energies of 22 transition metals missed by 0.4 eV per atom on average, and a compound carries its elements' errors in proportion.", "The states at the Fermi level are averaged over about 0.1 eV.", "A label such as Ni1 counts that element's sites, in the structure's order.", "The formation energy is relative to ferromagnetic fcc Ni, fcc Ir and fcc Cu.", "Our list of phases has no other structure of this formula, so none was compared.", "r²SCAN can give a metal moments that are too large, or that the real one lacks, and can choose the wrong order."], "structure": {"cell": {"a": 2.575, "b": 4.167, "c": 4.409}, "sites": [["Ni", "1a", 0, 0, 0], ["Ni", "1b", 0, 0.5, 0.3355], ["Ir", "1c", 0.5, 0, 0.4964], ["Cu", "1d", 0.5, 0.5, 0.8455]], "relaxed_in": "r²SCAN", "before_relaxation": {"source": "a calculated one from the Alexandria database", "space_group": "Pmm2", "cell": {"a": 2.611, "b": 4.207, "c": 4.438}, "sites": [["Ni", "1a", 0, 0, 0], ["Ni", "1b", 0, 0.5, 0.345], ["Ir", "1c", 0.5, 0, 0.4958], ["Cu", "1d", 0.5, 0.5, 0.8522]]}}, "values": {"formation_energy_eV_per_atom": 0.057, "energy_above_hull_meV_per_atom": 68, "cohesive_energy_eV_per_atom": 5.02, "band_gap_eV": 0.0, "states_at_fermi_level_per_eV_per_atom": 1.01, "unenhanced_sommerfeld_coefficient_mJ_per_K2_per_mol_of_atoms": 2.39, "density_g_per_cm3": 13.1, "volume_Å3_per_atom": 11.83, "magnetic_order": "ferromagnetic", "kind_of_order_is_decided_in_this_method": true, "net_moment_μB_per_formula_unit": 1.46, "formation_energy_with_spin_orbit_eV_per_atom": 0.046, "band_gap_with_spin_orbit_eV": 0.0, "states_at_fermi_level_with_spin_orbit_per_eV_per_atom": 1.07, "dimensions_of_bonding": 3, "is_polar": true, "nearest_neighbours_Å": {"Ni–Cu": 2.51, "Ni–Ir": 2.54}, "neighbours": {"Ni1": "4 Ir (2 at 2.54 and 2 at 2.57 Å), 4 Cu at 2.54 Å and 4 Ni (2 at 2.55 and 2 at 2.58 Å) [anticuboctahedron]", "Ni2": "4 Cu (2 at 2.51 and 2 at 2.59 Å), 4 Ir at 2.55 Å and 4 Ni (2 at 2.55 and 2 at 2.58 Å) [anticuboctahedron]", "Ir": "8 Ni (2 at 2.54, 4 at 2.55 and 2 at 2.57 Å), 2 Ir at 2.58 Å and 2 Cu at 2.59 Å [anticuboctahedron]", "Cu": "8 Ni (2 at 2.51, 4 at 2.54 and 2 at 2.59 Å), 2 Cu at 2.58 Å and 2 Ir at 2.59 Å [anticuboctahedron]"}, "lowest_mixture_of_other_formulas": [{"formula": "NiIr", "space_group": "I4_1/amd", "share_of_atoms": 0.5, "formation_energy_eV_per_atom": -0.021, "structure_is_from": "Alexandria"}, {"formula": "Cu", "share_of_atoms": 0.25}, {"formula": "Ni", "share_of_atoms": 0.25}], "energy_above_that_mixture_meV_per_atom": 68}, "run_times": {"relaxation_and_ground_state": ["The learned potential PET-OMat, first guess at the structure, which DFT may not use (4 atoms): 9 s on 4 vCPUs (AMD EPYC).", "Our DFT code, r²SCAN single point, 16 runs: from 12 s (4 atoms, 180 k-points, spin-polarised) to 58 s (8 atoms, 462 k-points, spin-polarised, light settings) on 4 vCPUs (Intel Xeon), summing to 8.3 min.", "Our DFT code, r²SCAN single point, 8 runs (8 atoms, spin-polarised): from 11 s (490 k-points, light settings) to 36 s (2,268 k-points) on 16 vCPUs, summing to 3.0 min.", "Our DFT code, r²SCAN relaxation (4 atoms, 720 k-points, spin-polarised, 5 steps): 43 s on 4 vCPUs (Intel Xeon).", "Our DFT code, r²SCAN relaxation, 3 runs (spin-polarised): from 25 s (8 atoms, 396 k-points, 5 steps) to 47 s (4 atoms, 4,536 k-points, 4 steps) on 16 vCPUs (Intel Xeon), summing to 2.0 min.", "Our DFT code, r²SCAN single point, 3 runs (8 atoms, spin-polarised, light settings): from 89 s (490 k-points) to 4.4 min (450 k-points) on 16 vCPUs, summing to 8.6 min.", "Our DFT code, r²SCAN single point with band energies (4 atoms, 4,536 k-points, bands at 714 k-points, spin-polarised): 31 s on 16 vCPUs (Intel Xeon).", "Our DFT code, r²SCAN single point with density of states (4 atoms, 3,388 k-points, spin-polarised): 20 s on 16 vCPUs (AMD EPYC).", "Our DFT code, r²SCAN+SOC single point with density of states (4 atoms, 3,388 k-points): 71 s on 16 vCPUs (Intel Xeon).", "Together these used 4.8 vCPU-hours."]}}